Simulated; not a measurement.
{"film": "organosilicate glass (SiCOH) with one methyl group to each Si", "guest": "Mg", "charge": "+2", "method": "Plane-wave PAW DFT in our DFT code, at Γ, in fixed periodic cells with one added atom of the guest. Many starts were proposed by a learned potential, and r²SCAN found every structure here, with a cutoff of 330 eV, coarse grids and a held total spin. Energies are single points at those structures, with a free spin and the program's search for lower electronic states, in r²SCAN, r²SCAN+rVV10 and PBEsol at 570 eV, and in HSE06 and DD-PBE0 at 510 eV. (The cutoffs are smooth, and the program's warnings quote their upper ends, 10% higher.) Another method may prefer another site, spin or path than r²SCAN's. DD-PBE0 is PBE0 with 1/ε∞ of exact exchange, here 0.47. A full shell with a wide gap was tested for a magnetic state only in r²SCAN. There is no spin–orbit coupling, and no thermal or zero-point term. A cell's highest filled and lowest empty Kohn–Sham levels are given where they lie at the guest, shifted for its images, which can put them outside the gap.", "cells": "The film is modelled by 5 periodic cells, with no surface, which were chosen from 12 for a low energy and a wide gap. Each was built from chosen groups, with no dangling bond, by Wooten, Winer and Weaire's bond switching on our own rough springs, at a chosen 1.3 g/cm³, so its chemistry is assumed, and a deposited film has more defects. The learned potential PET-MAD-S 1.6 then relaxed each, with or without a brief anneal, and kept whichever of 70 or more local disturbances lowered it, and r²SCAN+rVV10 relaxed it to zero stress. This record uses 3 of them.", "check_against_measurements": "This film and charge haven't been checked. In the method's main check, which it missed, singly charged ions' barriers in SiO₂ and As₂Se₃ were about a quarter too low. Six looser comparisons were from 56% too low to 31% too high, and four disputed or doubtful measurements were missed by factors of 2 to 9.", "known_errors": "Cells' barriers scatter by a median 21% of their mean. A missed chain leaves a barrier too high, and a missed site too low. Searched twice as hard from another seed, 11 barriers under 2.8 eV moved by a mean of 7% (37% at worst). Higher ones are usually too high: 11 moved by a mean of 12% (39% at worst), mostly downwards. The RPA, at r²SCAN's structures, differed from 113 full shells' barriers by a mean of 4%, and VASP's r²SCAN from 14 barriers by 1%. In cells four times as large, 9 barriers at charge +1 moved by a mean of 1.4%, and 3 other saddles weren't found again. Real films have rarer and deeper traps, and other defects, than a few small cells do.", "film_alone": {"atoms_in_a_cell": {"Si": 22, "C": 22, "O": 33, "H": 66}, "density_g_per_cm3": 1.5, "r²SCAN_permittivity_at_Γ_as_a_median_of_three_cells": {"static": 3.07, "optical": 2.14}, "gap_at_Γ_eV": {"r²SCAN": 6.06, "r²SCAN+rVV10": 5.91, "PBEsol": 5.47, "HSE06": 6.88, "DD-PBE0": 9.55}}, "definitions": "A cell's barrier is the highest top on the lowest chain of hops found that takes the guest from its lowest site to a site at least 10 Å away, and counts from the lowest site. The search, in r²SCAN, pulled the guest from the low sites in many directions, ran elastic bands between some of them, converged the saddles that mattered, and relaxed to both sides of each. The other methods were run only at the first site and r²SCAN's one or two highest tops, so they can miss their own highest. It's that atom's own barrier, with no field and no other defect. The charge is the whole cell's, and the barrier has no correction for its images. The film's strain energy is that of its atoms as they stand, with the guest taken away, over the untouched film. Its lasting change compares the last site with the first, each emptied and relaxed. Two of the film's atoms count as bonded up to 0.33 Å over their covalent radii's sum, unless both are Si, Ge, B or P and they share two or more N, O or C neighbours. A bond is listed as broken or made only if their distance also changes by over 0.5 Å, and a metal's contacts with metals, Si or Ge aren't listed.", "this_charge's_mean_energy_over_the_stablest_at_mid-gap_eV": {"r²SCAN": 0.0, "HSE06": 0.0}, "mean_barrier_eV": {"r²SCAN+rVV10": 2.17, "PBEsol": 2.02, "HSE06": 2.12, "DD-PBE0": 2.21}, "methods_spread_percent_of_r²SCAN's": 9, "methods_agree_on_the_cells'_order": true, "rates": {"about": "log₁₀ of the rate a second of such a move, from each method's mean barrier, with an assumed prefactor of 10¹³ a second, no field, and the film and the charge unchanged. An error of 0.2 eV is 1.5 powers of ten at 400 °C.", "100 °C": {"r²SCAN": -16.0, "r²SCAN+rVV10": -16.3, "PBEsol": -14.3, "HSE06": -15.6, "DD-PBE0": -16.8, "r²SCAN's_slowest_and_fastest_cells": [-23.3, -9.0]}, "400 °C": {"r²SCAN": -3.1, "r²SCAN+rVV10": -3.2, "PBEsol": -2.1, "HSE06": -2.9, "DD-PBE0": -3.5, "r²SCAN's_slowest_and_fastest_cells": [-7.1, 0.8]}}, "by_cell": {"cell 1": {"search": "7 paths that a learned potential proposed, 174 pulls and 5 bands met 147 sites and 37 converged saddles, in 13,772 force calls, of which the last 4,442 gained little or nothing.", "barrier_eV": {"r²SCAN+rVV10": 2.73, "PBEsol": 2.58, "HSE06": 2.62, "DD-PBE0": 2.73}, "r²SCAN": {"lowest_site": {"film's_bonds_changed": "none", "guest's_Bader_charge_e": 1.78, "cell's_moment_μB": 0, "film's_strain_energy_eV": 2.08, "atoms_within_3.6_Å_of_the_guest_xyz": "O 1.66 -1.24 -0.12; O 0.32 1.53 -1.38; O -1.47 0.00 1.50; O -1.01 -1.20 -1.45; O 0.83 0.69 1.87; O -2.17 1.01 -1.16; Si -0.56 0.61 2.77; Si -2.56 -0.56 -1.42; O 0.06 -2.84 1.07; Si -1.20 2.10 -1.88; Si 1.25 -2.87 -0.04; Si 3.09 -0.37 -0.36; O 2.74 0.60 -1.60; Si 1.83 1.87 -2.06; Si -2.84 -0.98 1.52; Si -0.28 -2.32 -2.50; O -3.26 -1.09 -0.06; O 3.27 0.51 0.98; Si 2.44 0.90 2.33"}, "highest_top": {"distance_from_the_lowest_site_Å": 9.1, "film's_bonds_changed_since_then": "none", "neighbours_Å": "O 1.97, H 2.10, H 2.10, H 2.17, H 2.21", "guest's_Bader_charge_e": 1.77, "cell's_moment_μB": 0, "lowest_empty_level": {"over_the_film's_valence_edge_eV": 2.84, "share_on_the_guest": 0.3}, "film's_strain_energy_eV": 1.75, "atoms_within_3.6_Å_of_the_guest_xyz": "O 1.63 0.63 -0.90; H 0.52 -2.01 -0.28; H -0.80 1.31 1.43; H -0.61 2.06 -0.28; H -1.23 -1.81 0.28; C -1.28 1.77 0.55; C -0.25 -2.28 0.46; H -2.18 1.26 0.21; O -0.04 -0.72 2.70; O -0.02 0.57 -2.80; H 1.57 1.27 2.10; Si 2.98 0.67 0.13; Si 1.58 0.89 -2.60; Si 0.26 -2.28 2.29; H -0.45 -3.31 0.16; O 3.20 -0.88 0.48; C 2.45 1.66 1.58"}, "hops": [{"top_eV": 0.54, "neighbours_at_the_top_Å": "O 2.06, O 2.06, O 2.07, O 2.13, O 2.51", "next_site_eV": 0.27, "guest_moves_Å": 1.3, "film's_largest_move_Å": 1.7, "lesser_sites_passed": 3}, {"top_eV": 2.52, "top_is": "the highest point of a pull or a band, as no saddle converged", "next_site_eV": 0.98, "guest_moves_Å": 3.5, "film's_largest_move_Å": 2.4, "lesser_sites_passed": 1}, {"top_eV": 1.66, "top_is": "the highest point of a pull or a band, as no saddle converged", "neighbours_at_the_top_Å": "O 1.97, O 2.00, O 2.07, O 2.08", "next_site_eV": 0.8, "neighbours_there_Å": "O 2.03, O 2.04, O 2.08, O 2.08, O 2.17", "guest_moves_Å": 0.2, "film's_largest_move_Å": 1.9}, {"top_eV": 1.09, "top_is": "the highest point of a pull or a band, as no saddle converged", "neighbours_at_the_top_Å": "O 2.01, O 2.04, O 2.05, O 2.06, O 2.40", "next_site_eV": 0.79, "neighbours_there_Å": "O 2.04, O 2.05, O 2.06, O 2.10, O 2.21", "guest_moves_Å": 0.1, "film's_largest_move_Å": 1.2}, {"top_eV": 2.54, "neighbours_at_the_top_Å": "O 2.01, O 2.03, H 2.08", "next_site_eV": 2.09, "guest_moves_Å": 4.2, "film's_largest_move_Å": 1.5, "lesser_sites_passed": 1}, {"neighbours_at_the_top_Å": "O 1.97, H 2.10, H 2.10, H 2.17, H 2.21", "next_site_eV": 2.05, "guest_moves_Å": 3.4, "film's_largest_move_Å": 1.3, "lesser_sites_passed": 2}], "film's_bonds_changed_at_the_end": "none", "lasting_change_in_the_film_eV": 0.08}}, "cell 2": {"search": "144 pulls and 6 bands met 103 sites and 18 converged saddles, in 8,444 force calls, of which the last 3,823 gained little or nothing.", "barrier_eV": {"r²SCAN": 1.63, "r²SCAN+rVV10": 1.65, "PBEsol": 1.49, "HSE06": 1.57, "DD-PBE0": 1.61}, "r²SCAN": {"lowest_site": {"film's_bonds_changed": "none", "neighbours_Å": "O 2.02, O 2.08, O 2.09, O 2.10, H 2.24", "guest's_Bader_charge_e": 1.78, "cell's_moment_μB": 0, "film's_strain_energy_eV": 2.1}, "highest_top": {"distance_from_the_lowest_site_Å": 4.3, "film's_bonds_changed_since_then": "none", "neighbours_Å": "O 2.05, O 2.10, O 2.12, H 2.26, H 2.27, H 2.27", "guest's_Bader_charge_e": 1.78, "cell's_moment_μB": 0, "lowest_empty_level": {"over_the_film's_valence_edge_eV": 3.2, "share_on_the_guest": 0.27}, "film's_strain_energy_eV": 2.07, "atoms_within_3.6_Å_of_the_guest_xyz": "O -0.96 -1.52 0.98; O 0.09 2.09 -0.04; O -1.68 0.77 1.03; H 1.30 -1.44 -1.16; H -0.05 -0.07 -2.27; H 1.92 -1.10 0.52; C 1.47 -1.85 -0.15; Si -0.85 2.18 1.35; C -0.04 1.01 -2.52; Si 0.92 2.20 -1.48; Si -2.39 -0.71 1.34; Si 0.05 -2.80 0.63; O 2.44 1.14 1.37; O 2.37 1.53 -1.16; H -1.08 1.33 -2.57; O 0.21 1.86 2.53; O -2.02 -1.91 -1.79; H 2.30 -2.54 -0.31"}, "hops": [{"top_eV": 0.93, "neighbours_at_the_top_Å": "O 2.04, O 2.13, O 2.19, H 2.25, O 2.51, O 2.67", "next_site_eV": 0.34, "guest_moves_Å": 3.3, "film's_largest_move_Å": 1.7, "lesser_sites_passed": 2}, {"top_eV": 1.63, "neighbours_at_the_top_Å": "O 2.05, O 2.10, O 2.12, H 2.26, H 2.27, H 2.27", "next_site_eV": 0.24, "guest_moves_Å": 4.8, "film's_largest_move_Å": 0.8, "lesser_sites_passed": 1}, {"top_eV": 0.92, "neighbours_at_the_top_Å": "O 2.00, O 2.02, O 2.07, H 2.10, H 2.16", "next_site_eV": 0.53, "neighbours_there_Å": "O 2.04, O 2.06, O 2.10, H 2.12, O 2.16", "guest_moves_Å": 2.0, "film's_largest_move_Å": 1.7, "lesser_sites_passed": 1}, {"top_eV": 1.03, "neighbours_at_the_top_Å": "O 1.98, O 2.02, O 2.20, O 2.43", "next_site_eV": 0.78, "neighbours_there_Å": "O 2.02, O 2.02, O 2.08, H 2.29", "guest_moves_Å": 2.4, "film's_largest_move_Å": 1.5, "lesser_sites_passed": 1}, {"top_eV": 1.58, "next_site_eV": 0.01, "neighbours_there_Å": "O 2.03, O 2.08, O 2.09, O 2.10, H 2.24", "guest_moves_Å": 4.0, "film's_largest_move_Å": 1.9}], "film's_bonds_changed_at_the_end": "none", "lasting_change_in_the_film_eV": 0.0}}, "cell 3": {"search": "144 pulls and 7 bands met 106 sites and 18 converged saddles, in 9,864 force calls, of which the last 4,166 gained little or nothing.", "barrier_eV": {"PBEsol": 2.0, "HSE06": 2.18, "DD-PBE0": 2.28}, "r²SCAN": {"lowest_site": {"film's_bonds_changed": "none", "neighbours_Å": "O 1.97, O 2.00, O 2.00, O 2.03", "guest's_Bader_charge_e": 1.78, "cell's_moment_μB": 0, "film's_strain_energy_eV": 1.85, "atoms_within_3.6_Å_of_the_guest_xyz": "O -0.36 0.92 1.70; O -1.43 -0.14 -1.38; O 0.39 -1.70 -0.98; O 1.81 0.65 0.65; Si -0.99 -1.66 -1.94; Si 1.21 1.43 2.02; H -1.59 2.48 -0.09; O -2.79 0.19 1.47; O 2.82 -1.62 -0.10; Si -1.84 0.97 2.53; Si 3.27 -0.09 0.23; Si 1.93 -2.41 -1.20; Si -2.75 0.91 -1.64; C -2.16 2.54 -1.02"}, "highest_top": {"distance_from_the_lowest_site_Å": 4.2, "film's_bonds_changed_since_then": "none", "neighbours_Å": "O 2.01, O 2.01, H 2.24, O 2.51, O 2.67", "guest's_Bader_charge_e": 1.8, "cell's_moment_μB": 0, "lowest_empty_level": {"over_the_film's_valence_edge_eV": 1.7, "share_on_the_guest": 0.43}, "film's_strain_energy_eV": 2.01, "atoms_within_3.6_Å_of_the_guest_xyz": "O -0.17 -1.37 1.46; O -0.35 -1.72 -0.98; H 0.53 0.85 -2.00; H 2.03 0.17 -1.19; C 1.34 0.08 -2.04; O 2.21 -0.56 1.06; O -2.65 0.23 0.21; Si -0.83 -2.54 0.41; Si 0.67 -1.66 -2.31; Si 1.31 -1.27 2.28; H 0.02 2.93 -0.12; O -2.42 -2.38 0.47; H 1.91 0.43 -2.90; H -2.41 0.11 -2.66"}, "hops": [{"neighbours_at_the_top_Å": "O 2.01, O 2.01, H 2.24, O 2.51, O 2.67", "next_site_eV": 1.24, "neighbours_there_Å": "O 2.03, O 2.03, O 2.05, O 2.12", "guest_moves_Å": 5.1, "film's_largest_move_Å": 3.3, "lesser_sites_passed": 5}, {"top_eV": 1.42, "neighbours_at_the_top_Å": "O 1.96, O 2.00, O 2.01", "next_site_eV": 0.86, "neighbours_there_Å": "O 2.04, O 2.04, O 2.09, O 2.12", "guest_moves_Å": 1.8, "film's_largest_move_Å": 2.0, "lesser_sites_passed": 1}, {"top_eV": 1.55, "next_site_eV": 1.2, "neighbours_there_Å": "O 2.06, O 2.16, H 2.21, O 2.22, O 2.30, H 2.31", "guest_moves_Å": 1.5, "film's_largest_move_Å": 2.5, "lesser_sites_passed": 1}, {"top_eV": 1.47, "neighbours_at_the_top_Å": "O 2.08, O 2.11, O 2.20, O 2.32, O 2.64", "next_site_eV": 1.17, "neighbours_there_Å": "O 2.03, O 2.03, O 2.05, O 2.17", "guest_moves_Å": 1.6, "film's_largest_move_Å": 0.7}, {"top_eV": 1.43, "next_site_eV": 0.65, "neighbours_there_Å": "O 1.99, O 2.06, O 2.12, O 2.13, O 2.17", "guest_moves_Å": 2.8, "film's_largest_move_Å": 1.3, "lesser_sites_passed": 1}], "film's_bonds_changed_at_the_end": "none", "lasting_change_in_the_film_eV": -0.05}}}, "run_times": ["further relaxations at one charge, in r²SCAN at the searches' cutoff, in our DFT code, 3 runs (144 atoms): 878 to 2,553 s each on 8 vCPUs (AMD EPYC 9755, Intel Xeon).", "a stretch of the search for hops, in r²SCAN at the searches' cutoff, in our DFT code, 8 runs (144 atoms): 167 to 8,406 s each on 16 vCPUs (AMD EPYC, Intel Xeon, Intel Xeon 6975P-C).", "searches for saddles and their ends with a learned potential, and not DFT, 2 runs (144 atoms): 376 to 519 s each on one shared H100.", "saddles from proposed paths, in r²SCAN at the searches' cutoff, in our DFT code (144 atoms): 8,691 s on 8 vCPUs (Intel Xeon).", "single points in r²SCAN, with the search for lower states, in our DFT code, 11 runs (143 to 144 atoms): 154 to 791 s each on 8 vCPUs (AMD EPYC, Intel Xeon).", "single points in r²SCAN, then r²SCAN+rVV10, then PBEsol, with the search for lower states, in our DFT code, 8 runs (144 atoms): 76 to 179 s each on 8 vCPUs (AMD EPYC, Intel Xeon).", "single points in HSE06, then DD-PBE0, with the search for lower states, in our DFT code, 3 runs (144 atoms): 16 to 18 s each on one H100.", "relaxations of the film with the guest taken out, in r²SCAN at the searches' cutoff, in our DFT code, 3 runs (143 atoms): 610 to 1,344 s each on 4 vCPUs (Intel Xeon).", "single points in HSE06, then DD-PBE0, with the search for lower states, in our DFT code, 5 runs (144 atoms): 159 to 283 s each on 16 vCPUs (Intel Xeon)."]}